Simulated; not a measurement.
{"formula": "ScMn6GaGe5", "space_group": "P-6m2", "property": "relaxed structure and formation energy", "method": {"name": "r²SCAN", "program": "dft", "known_error": "On magnetic metals in our tests, it missed measured formation enthalpies by 0.08 eV per atom and volumes by 2% on average. Its competing phases and elements may have used any of our builds. Put on one zero, their energies agreed within 0.13 meV per atom in nine of ten, but about one magnetic run in fifty ended in another state."}, "notes": ["A learned potential took the relaxation's first steps, and DFT finished it. No distortion of lower symmetry was looked for, except any that an order of spins or orbitals brings, so the crystal may be unstable against one.", "The hull is built from a list of measured and predicted phases of these elements, in the same method. Most of those were relaxed by a learned potential and then loosely by DFT, which in a few left the potential's cell as it was.", "In our tests the cohesive energies of 22 transition metals missed by 0.4 eV per atom on average, and a compound carries its elements' errors in proportion.", "The states at the Fermi level are averaged over about 0.1 eV.", "A label such as Ge1 counts that element's sites, in the structure's order.", "Our list of phases has no other structure of this formula, so none was compared.", "The relaxed crystal is itself among the listed phases, one from the Materials Project.", "r²SCAN can give a metal moments that are too large, or that the real one lacks, and can choose the wrong order."], "structure": {"cell": {"a": 5.128, "c": 8.17}, "sites": [["Sc", "1a", 0, 0, 0], ["Mn", "6n", 0.5004, 0.4996, 0.2476], ["Ga", "1d", "1/3", "2/3", 0.5], ["Ge", "1c", "1/3", "2/3", 0], ["Ge", "1e", "2/3", "1/3", 0], ["Ge", "1f", "2/3", "1/3", 0.5], ["Ge", "2g", 0, 0, 0.3377]], "relaxed_in": "r²SCAN", "before_relaxation": {"source": "a calculated one from the Materials Project", "space_group": "P-6m2", "cell": {"a": 5.107, "c": 8.165}, "sites": [["Sc", "1a", 0, 0, 0], ["Mn", "6n", 0.5004, 0.4996, 0.2467], ["Ga", "1d", "1/3", "2/3", 0.5], ["Ge", "1c", "1/3", "2/3", 0], ["Ge", "1e", "2/3", "1/3", 0], ["Ge", "1f", "2/3", "1/3", 0.5], ["Ge", "2g", 0, 0, 0.3375]]}}, "values": {"formation_energy_eV_per_atom": -0.282, "energy_above_hull_meV_per_atom": 19, "cohesive_energy_eV_per_atom": 3.79, "band_gap_eV": 0.0, "states_at_fermi_level_per_eV_per_atom": 0.38, "unenhanced_sommerfeld_coefficient_mJ_per_K2_per_mol_of_atoms": 0.89, "density_g_per_cm3": 7.21, "volume_Å3_per_atom": 14.31, "magnetic_order": "antiferromagnetic", "kind_of_order_is_decided_in_this_method": true, "net_moment_μB_per_formula_unit": 0.0, "dimensions_of_bonding": 3, "is_polar": false, "nearest_neighbours_Å": {"Mn–Ge": 2.5, "Mn–Ga": 2.54, "Ge–Ge": 2.65, "Sc–Ge": 2.76}, "neighbours": {"Sc": "8 Ge (2 at 2.76 and 6 at 2.96 Å) and 12 Mn at 3.27 Å", "Mn": "5 Ge at 2.50 to 2.67 Å, 1 Ga at 2.54 Å, 4 Mn (2 at 2.56 and 2 at 2.57 Å) and 2 Sc at 3.27 Å [distorted icosahedron]", "Ga": "6 Mn at 2.54 Å and 9 Ge (3 at 2.96 and 6 at 3.24 Å)", "Ge1 and Ge2": "6 Mn at 2.50 to 2.51 Å, 3 Sc at 2.96 Å and 3 Ge at 2.96 Å", "Ge3": "6 Mn at 2.54 Å and 3 Ga at 2.96 Å", "Ge4": "1 Ge at 2.65 Å, 6 Mn at 2.67 Å, 1 Sc at 2.76 Å and 3 Ga at 3.24 Å"}, "lowest_mixture_of_other_formulas": [{"formula": "Mn5Ge3", "space_group": "P6_3/mcm", "share_of_atoms": 0.492, "formation_energy_eV_per_atom": -0.193, "structure_is_from": "the Materials Project"}, {"formula": "ScMnGe2", "space_group": "Pbam", "share_of_atoms": 0.308, "formation_energy_eV_per_atom": -0.553, "structure_is_from": "the Materials Project"}, {"formula": "MnGa", "space_group": "P4/mmm", "share_of_atoms": 0.154, "formation_energy_eV_per_atom": -0.236, "structure_is_from": "the Materials Project"}, {"formula": "Ge", "share_of_atoms": 0.046}], "energy_above_that_mixture_meV_per_atom": 19}, "notes_on_the_results": {"notes": ["The formation energy is relative to hcp Sc (ferromagnetic in r²SCAN, unlike the real metal; the moments lower that metal by about 40 meV per Sc atom), antiferromagnetic δ-Mn (lower in r²SCAN than its usual form), α-Ga and diamond Ge."]}, "run_times": {"relaxation_and_ground_state": ["r²SCAN single point, 4 runs (13 atoms, spin-polarised): from 53 s (75 k-points) to 2.6 min (192 k-points, light settings) on 4 vCPUs (Intel Xeon), summing to 6.8 min.", "r²SCAN relaxation (13 atoms, 320 k-points, spin-polarised, 5 steps): 5 s on one H100 GPU.", "r²SCAN single point, 7 runs (13 atoms, light settings): from 14 s (245 k-points) to 64 s (294 k-points, spin-polarised) on 4 vCPUs (Intel Xeon), summing to 3.6 min.", "r²SCAN single point, 16 runs (spin-polarised): from 8 s (13 atoms, 245 k-points, light settings) to 1.7 min (26 atoms, 300 k-points) on 16 vCPUs, summing to 13 min.", "r²SCAN single point (13 atoms, 600 k-points, spin-polarised): 31 s on 4 vCPUs (AMD EPYC 9R45).", "r²SCAN relaxation, 3 runs (spin-polarised): from 87 s (26 atoms, 108 k-points, 6 steps) to 1.8 min (26 atoms, 192 k-points, 5 steps) on 16 vCPUs (Intel Xeon), summing to 4.9 min.", "r²SCAN single point with band energies (26 atoms, 300 k-points, bands at 78 k-points, spin-polarised): 52 s on 16 vCPUs (AMD EPYC).", "Together these used 5.7 vCPU-hours and 5 s of an H100."]}}